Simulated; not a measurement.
{"formula": "C32H30Mn2N2O10", "space_group": "P-1", "property": "magnetic ground state among collinear orders", "method": {"name": "r²SCAN+rVV10", "program": "dft", "known_error": "On insulators without a U in our tests, it told rightly whether a magnet has a net moment or is an antiferromagnet in 124 of 135, missed measured ordered moments by 0.4 μB on average, and gave an order to 9 of 22 that really have none. Its competing phases and elements may have used one too. Put on one zero, their energies agreed within 0.13 meV per atom in nine of ten, but about one magnetic run in fifty ended in another state."}, "notes": ["The moments are spins alone, and a site's is that within a sphere whose radius is about 0.4 of its atom's shortest bond.", "Without a U, the gap in r²SCAN+rVV10 of a compound with moments on an open d shell can be several times too narrow."], "caution": "Some of these results are doubtful; see the notes after them.", "structure": {"cell": {"a": 7.583, "b": 8.044, "c": 13.538, "alpha": 77.2, "beta": 74.75, "gamma": 63.5}, "sites": [["N", "2i", 0.0095, 0.1389, 0.3007], ["H", "2i", 0.0782, 0.4601, 0.5956], ["H", "2i", 0.1258, 0.3643, 0.937], ["H", "2i", 0.148, 0.9077, 0.7853], ["H", "2i", 0.1176, 0.0342, 0.0594], ["H", "2i", 0.1915, 0.3865, 0.7458], ["H", "2i", 0.1765, 0.4773, 0.4075], ["H", "2i", 0.2017, 0.6315, 0.9627], ["H", "2i", 0.1923, 0.1801, 0.3734], ["H", "2i", 0.3485, 0.7401, 0.3006], ["H", "2i", 0.3798, 0.9516, 0.9444], ["H", "2i", 0.4491, 0.6226, 0.0539], ["H", "2i", 0.4013, 0.1573, 0.568], ["H", "2i", 0.4706, 0.131, 0.2258], ["H", "2i", 0.4544, 0.3179, 0.5845], ["H", "2i", 0.4658, 0.348, 0.8052], ["Mn", "2i", 0.241, 0.8323, 0.5637], ["C", "2i", -0.0078, 0.0994, 0.2132], ["C", "2i", 0.0143, 0.3719, 0.8977], ["C", "2i", 0.0172, 0.2368, 0.5751], ["C", "2i", 0.0522, 0.3821, 0.7908], ["C", "2i", 0.0446, 0.585, 0.3781], ["C", "2i", 0.0888, 0.6079, 0.2615], ["C", "2i", 0.1418, 0.0671, 0.1267], ["C", "2i", 0.1687, 0.6258, 0.0462], ["C", "2i", 0.18, 0.1495, 0.3021], ["C", "2i", 0.2702, 0.6132, 0.2045], ["C", "2i", 0.3082, 0.6192, 0.0976], ["C", "2i", 0.3225, 0.0738, 0.1285], ["C", "2i", 0.3376, 0.1194, 0.2188], ["C", "2i", 0.4188, 0.6231, 0.2547], ["C", "2i", 0.4681, 0.5495, 0.6772], ["C", "2i", 0.4935, 0.0308, 0.0438], ["O", "2i", 0.1074, 0.7788, 0.4632], ["O", "2i", 0.1931, 0.1104, 0.5779], ["O", "2i", 0.378, 0.5276, 0.6169], ["O", "2i", 0.4559, 0.708, 0.6821], ["O", "2i", 0.487, 0.8085, 0.438]], "relaxed_in": "r²SCAN+rVV10", "starting_structure": "a measured one from the Crystallography Open Database"}, "values": {"magnetic_order": "antiferromagnetic", "kind_of_order_is_decided_in_this_method": true, "net_moment_μB_per_formula_unit": 0.0, "site_moments_μB": {"Mn": [4.17, -4.17]}, "list_of_orders": [{"order": "the ground state's order (spins opposed in all of the Mn–Mn pairs at 4.01 Å, all at 5.36 Å, all at 5.43 Å and all at 11.95 Å)", "energy_meV_per_magnetic_atom": -1.2}, {"order": "spins opposed in all of the Mn–Mn pairs at 4.01 Å, all at 5.36 Å, all at 5.43 Å and none at 11.95 Å", "energy_meV_per_magnetic_atom": -1.1}, {"order": "spins opposed in all of the Mn–Mn pairs at 4.01 Å, all at 5.36 Å, none at 5.43 Å and none at 11.95 Å", "energy_meV_per_magnetic_atom": -1.1}, {"order": "spins opposed in all of the Mn–Mn pairs at 4.01 Å, none at 5.36 Å, all at 5.43 Å and all at 11.95 Å", "energy_meV_per_magnetic_atom": -1.1}, {"order": "parallel spins", "energy_meV_per_magnetic_atom": 0}]}, "ground_state": {"method": "r²SCAN+rVV10", "program": "dft", "energy_above_hull_meV_per_atom": 156}, "notes_on_the_results": {"notes": ["By their coarse meshes of k-points, the list's energies can be several meV off.", "Its volume ends 6% smaller than in the measured structure from which it began. The calculation leaves out thermal and zero-point expansion.", "Spins are opposed in all of the Mn–Mn pairs at 4.01 Å and in all at 5.36 Å. The spins form alternating (100) layers, 3.2 to 3.5 Å apart.", "This is the lowest state found from 16 collinear starts. The list's distances and energies, per Mn, are from rougher runs with fewer k-points, on the structure relaxed from parallel spins. With the full k-points, and relaxed only where that promised a gain, this state lies 1.2 meV per Mn below parallel spins. Relaxing this order promised next to no gain, so its structure is the one to which the parallel start relaxed. The list leaves out further states, from −1.0 up."]}}